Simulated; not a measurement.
{"molecule": "PdCl", "what": "The cross section and rate for the ionisation of palladium monochloride by electrons, with its polarisability, in the gas", "formula": "ClPd", "about": "Each species is calculated as one molecule in vacuum, in its lowest form found. Molecules are chosen to fill series, and some have never been made.", "series": ["The ions of MCl, in the gas", "The ions of PdX, in the gas"], "method": {"structure": "The lowest form found of the neutral, a doublet, from starts that the learned potential OrbMol-v2 proposed. It was relaxed in ωB97X-D3(BJ), in PySCF.", "cross_section": "The binary-encounter-Bethe (BEB) model of Kim and Rudd (Phys. Rev. A 50, 3954), a formula with no fitted constant, on the binding and kinetic energies of Hartree–Fock orbitals from PySCF 2.15.1. Those are in def2-TZVP. The level with the largest share (92%) of the orbital that ωB97X-D3(BJ)'s ion lacks is moved to ωB97M-V's vertical ionisation energy, as is any that lies above that, and the others keep Hartree–Fock's energies, which are often too deep. The rates depend strongly on those levels, so they're rougher than the peak. It's the total over all the ions that a collision gives, but leaves out excitation followed by autoionisation. Orbitals of like energies are listed together. Atoms beyond Ne have that basis uncontracted, and SBKJC core potentials, after Huo and Kim (Chem. Phys. Lett. 319, 576). Ionisation from those cores is left out.", "on_G₀W₀'s_levels": "The same sum, on ωB97X-D3(BJ)'s orbitals in that basis, with their binding energies from PySCF's G₀W₀ (density-fitted, by analytic continuation), and with no level moved. Each estimates a band of the photoelectron spectrum, without spin–orbit coupling, though beyond about 20 eV a real band often breaks up into satellites. Levels that DFT puts deeper than 40 eV only keep DFT's energies, and are marked so. A level's make-up is Löwdin's, in the free atoms' orbitals. Each spin has levels of its own, which only roughly stand for the ion's multiplets.", "dipole_and_polarisability": "ωB97M-V without its VV10 term, in PySCF, with all electrons in x2c-TZVPPall and diffuse functions. The polarisability is the electronic part alone, from the dipole in small static fields."}, "checks_against_measurements": ["On 1 measured peak cross section of a transition metal's compound, BEB on Hartree–Fock's levels is off by 0.30 Å² (2.0%), but that is too few to judge. BEB on G₀W₀'s levels is off by 9.7%.", "The rates, and the cross sections away from the peak, aren't checked.", "On 23 measured first photoelectron bands of transition metals' compounds (mostly closed shells), G₀W₀ is off by a mean of 0.25 eV (2.6%) and at most 0.7 eV, which passes the limit of 5% that was set beforehand. Their deeper levels aren't checked.", "On 16 measured polarisabilities (of hydrides, halides, three metallocenes and OsO4), ωB97M-V is off by a mean of 0.31 Å³ (3.6%), which passes the limit of 6% that was set beforehand, as do its trends. It had no case like this one, so this counts as unchecked."], "vertical_ionisation_energy_eV": {"ωB97M-V": 9.83, "PBE0-D3(BJ)": 9.71, "r²SCAN-D4": 9.58, "B2GP-PLYP-D3(BJ)": 9.88, "CCSD(T)": 9.82}, "Hartree–Fock_orbitals_[binding_eV,kinetic_eV,electrons]": [[10.2, 30.9, 4, "moved to the ionisation energy"], [10.6, 34.2, 1], [11.9, 26.5, 1], [12.4, 82.8, 2], [13.4, 83.4, 2], [13.9, 74.6, 2], [14.3, 76.7, 2], [15.6, 72.6, 1], [27.0, 15.3, 2], [68.7, 70.4, 3], [70.3, 70.1, 2], [72.0, 70.6, 1], [109.0, 44.6, 2]], "BEB_cross_section_Å²": {"10 eV": 0.0462, "12 eV": 0.701, "15 eV": 2.03, "20 eV": 4.18, "30 eV": 6.79, "50 eV": 8.77, "70 eV": 9.13, "100 eV": 8.88, "200 eV": 7.16, "500 eV": 4.3, "1000 eV": 2.63}, "its_peak": {"eV": 72, "Å²": 9.13}, "BEB_rate_coefficient_for_Maxwellian_electrons_m³_per_s": {"kT = 2 eV": {"value": 3.5e-16, "with_the_methods'_highest_and_lowest_ionisation_energies": [3.4e-16, 3.9e-16]}, "kT = 3 eV": {"value": 2.6e-15, "with_the_methods'_highest_and_lowest_ionisation_energies": [2.6e-15, 2.8e-15]}, "kT = 5 eV": {"value": 1.5e-14, "with_the_methods'_highest_and_lowest_ionisation_energies": [1.5e-14, 1.6e-14]}, "kT = 10 eV": {"value": 7.1e-14, "with_the_methods'_highest_and_lowest_ionisation_energies": [7.1e-14, 7.4e-14]}}, "on_G₀W₀'s_levels": {"G₀W₀_levels_[binding_eV,kinetic_eV,electrons,make-up]": [[9.8, 43.4, 4, "73% Cl 3p, 26% Pd 4d"], [10.1, 46.9, 1, "54% Cl 3p, 35% Pd 4d"], [10.5, 81.6, 2, "100% Pd 4d"], [11.1, 81.8, 2, "100% Pd 4d"], [11.8, 33.8, 1, "73% Cl 3p, 22% Pd 4d"], [11.8, 60.2, 2, "71% Pd 4d, 29% Cl 3p"], [12.1, 62.9, 2, "75% Pd 4d, 25% Cl 3p"], [13.2, 56.9, 1, "59% Pd 4d, 37% Cl 3p"], [23.2, 15.5, 2, "93% Cl 3s"], [60.5, 70.7, 5, "100% Pd 4p", "DFT's"], [61.9, 70.9, 1, "100% Pd 4p", "DFT's"], [96.0, 45.3, 2, "100% Pd 4s", "DFT's"]], "BEB_cross_section_Å²": {"10 eV": 0.0395, "12 eV": 0.764, "15 eV": 2.44, "20 eV": 4.76, "30 eV": 7.62, "50 eV": 9.81, "70 eV": 10.2, "100 eV": 10.0, "200 eV": 8.09, "500 eV": 4.86, "1000 eV": 2.97}, "its_peak": {"eV": 74, "Å²": 10.3}, "BEB_rate_coefficient_for_Maxwellian_electrons_m³_per_s": {"kT = 2 eV": 4e-16, "kT = 3 eV": 3e-15, "kT = 5 eV": 1.8e-14, "kT = 10 eV": 8.1e-14}, "agreement": "Its first level, at 9.73 eV, is 1% below ωB97M-V's vertical ionisation energy without its spin–orbit shift. Its peak is 12% above that on Hartree–Fock's levels, and its rate at kT = 3 eV is 15% above theirs."}, "in_ωB97M-V": {"dipole_moment_D": 5.18, "mean_polarisability_Å³": 6.22}, "atoms_in_ωB97X-D3(BJ)_Å": "Pd 0.000 0.000 0.000; Cl -1.853 0.597 1.116", "run_times": ["ωB97X-D3(BJ) relaxations of a neutral species, with its vibrations, and its single points in four functionals and with spin–orbit coupling, and its ions at that structure, its Hartree–Fock orbitals and its dipole in small fields, in PySCF (2 atoms): 230 s on 4 vCPUs (AMD EPYC).", "ωB97X-D3(BJ) single points of a neutral and its cation, with the neutral's Hartree–Fock orbitals and G0W0 levels, in PySCF (2 atoms): 35 s on 4 vCPUs (Intel Xeon)."]}